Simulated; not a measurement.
{"formula": "La2Zn3", "space_group": "Fdd2", "property": "electric field gradients and quadrupole couplings", "method": {"name": "r²SCAN", "program": "dft", "known_error": "In our tests on 74 crystals, 83 quadrupole couplings of various elements lay typically 10% from the measured ones, and within 25% four times in five, though small ones can be far off."}, "notes": ["The gradients are for atoms at rest. Vzz is the tensor's principal value of largest size. A coupling is the size of eQVzz/h, for the isotope's tabulated quadrupole moment Q (Stone, IAEA, INDC(NDS)-0833, 2021). A site's number counts its element's sites in the structure's order."], "caution": "Some of these results are doubtful; see the notes after them.", "values": {"sites": {"La": {"Vzz_1e21_V_per_m2": 9.52, "asymmetry": 0.49, "Vzz_axis": "at 54° to its shortest bond (to Zn)", "isotope": "139La", "quadrupole_coupling_size_MHz": 47.4, "highest_NQR_line_MHz": 9.92}, "Zn1": {"Vzz_1e21_V_per_m2": -0.62, "asymmetry": 0.71, "isotope": "67Zn", "quadrupole_coupling_size_MHz": 1.83, "highest_NQR_line_MHz": 0.509}, "Zn2": {"Vzz_1e21_V_per_m2": 2.27, "asymmetry": 0.98, "isotope": "67Zn", "quadrupole_coupling_size_MHz": 6.69, "highest_NQR_line_MHz": 1.78}}}, "structure": {"cell": {"a": 9.842, "b": 16.201, "c": 5.961}, "sites": [["La", "16b", 0.085, 0.2031, 0], ["Zn", "8a", 0, 0, 0.2329], ["Zn", "16b", 0.083, 0.1252, 0.4922]], "relaxed_in": "r²SCAN", "starting_structure": "a calculated one from the Alexandria database"}, "ground_state": {"method": "r²SCAN", "program": "dft", "energy_above_hull_meV_per_atom": 67, "magnetic_order": "none"}, "notes_on_the_results": {"notes": ["At Zn1 and Zn2, a coarser mesh of k-points may change the gradient by up to a quarter, or by 0.04 × 10²¹ V/m² where it is small.", "Where the asymmetry is near 1, Vzz's sign and axis say little.", "The remaining notes are on the crystal's structure and ground state.", "Another structure of this formula, one from Alexandria in space group Cmcm, lies 33 meV per atom below the crystal."]}, "run_times": {"this_property": ["r²SCAN single point with electric field gradients, 2 runs (10 atoms): 51 s (768 k-points) and 79 s (2,025 k-points) on 16 vCPUs (Intel Xeon)."]}}